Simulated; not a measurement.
{"formula": "C7H7ClO4", "space_group": "P-1", "property": "electric field gradients and quadrupole couplings", "method": {"name": "r²SCAN+rVV10", "program": "dft", "known_error": "In our tests on 74 crystals, 83 quadrupole couplings of various elements lay typically 10% from the measured ones, and within 25% four times in five, though small ones can be far off."}, "notes": ["The gradients are for atoms at rest. Vzz is the tensor's principal value of largest size. A coupling is the size of eQVzz/h, for the isotope's tabulated quadrupole moment Q (Stone, IAEA, INDC(NDS)-0833, 2021). A site's number counts its element's sites in the structure's order.", "Our tests had no ²H. Where water or a CH₃, NH₃ or NH₄ group turns, a measured coupling is an average, and can be far smaller.", "The remaining notes are on the crystal's structure and ground state.", "In a crystal of molecules, the gap in r²SCAN+rVV10 was typically 35 to 45% narrower than by G₀W₀ in our tests."], "caution": "Some of these results are doubtful; see the notes after them.", "values": {"sites": {"C1": {"Vzz_1e21_V_per_m2": -0.99, "asymmetry": 0.84}, "C2": {"Vzz_1e21_V_per_m2": -3.54, "asymmetry": 0.11}, "C3": {"Vzz_1e21_V_per_m2": 3.04, "asymmetry": 0.25}, "C4": {"Vzz_1e21_V_per_m2": 3.55, "asymmetry": 0.74}, "C5": {"Vzz_1e21_V_per_m2": 2.18, "asymmetry": 0.23}, "C6": {"Vzz_1e21_V_per_m2": -3.17, "asymmetry": 0.99}, "C7": {"Vzz_1e21_V_per_m2": 3.17, "asymmetry": 0.19}, "H1": {"Vzz_1e21_V_per_m2": 2.83, "asymmetry": 0.06, "isotope": "2H", "quadrupole_coupling_size_MHz": 0.195, "highest_NQR_line_MHz": 0.149}, "H2": {"Vzz_1e21_V_per_m2": 2.73, "asymmetry": 0.18, "isotope": "2H", "quadrupole_coupling_size_MHz": 0.188, "highest_NQR_line_MHz": 0.15}, "H3": {"Vzz_1e21_V_per_m2": 2.8, "asymmetry": 0.08, "isotope": "2H", "quadrupole_coupling_size_MHz": 0.194, "highest_NQR_line_MHz": 0.149}, "H4": {"Vzz_1e21_V_per_m2": 1.99, "asymmetry": 0.17, "isotope": "2H", "quadrupole_coupling_size_MHz": 0.137, "highest_NQR_line_MHz": 0.109}, "H5": {"Vzz_1e21_V_per_m2": 3.71, "asymmetry": 0.14, "isotope": "2H", "quadrupole_coupling_size_MHz": 0.256, "highest_NQR_line_MHz": 0.202}, "H6": {"Vzz_1e21_V_per_m2": 2.86, "asymmetry": 0.06, "isotope": "2H", "quadrupole_coupling_size_MHz": 0.198, "highest_NQR_line_MHz": 0.151}, "H7": {"Vzz_1e21_V_per_m2": 3.7, "asymmetry": 0.13, "isotope": "2H", "quadrupole_coupling_size_MHz": 0.255, "highest_NQR_line_MHz": 0.2}, "O1": {"Vzz_1e21_V_per_m2": 13.6, "asymmetry": 0.66, "isotope": "17O", "quadrupole_coupling_size_MHz": 8.4, "highest_NQR_line_MHz": 2.35}, "O2": {"Vzz_1e21_V_per_m2": 12.5, "asymmetry": 0.08, "isotope": "17O", "quadrupole_coupling_size_MHz": 7.73, "highest_NQR_line_MHz": 2.31}, "O3": {"Vzz_1e21_V_per_m2": -12.3, "asymmetry": 0.54, "isotope": "17O", "quadrupole_coupling_size_MHz": 7.6, "highest_NQR_line_MHz": 2.17}, "O4": {"Vzz_1e21_V_per_m2": -14.5, "asymmetry": 0.71, "isotope": "17O", "quadrupole_coupling_size_MHz": 8.97, "highest_NQR_line_MHz": 2.49}, "Cl": {"Vzz_1e21_V_per_m2": 35.4, "asymmetry": 0.07, "Vzz_axis": "towards a neighbouring C", "isotope": "35Cl", "quadrupole_coupling_size_MHz": 70.0, "highest_NQR_line_MHz": 35.0}}}, "structure": {"cell": {"a": 3.636, "b": 8.094, "c": 12.928, "alpha": 81.23, "beta": 87.25, "gamma": 82.6}, "sites": [["C", "2i", -0.0058, 0.2509, 0.256], ["C", "2i", 0.0437, 0.9195, 0.7076], ["C", "2i", 0.0907, 0.6817, 0.8476], ["C", "2i", 0.1328, 0.3539, 0.326], ["C", "2i", 0.159, 0.0202, 0.775], ["C", "2i", 0.2067, 0.7834, 0.9128], ["C", "2i", 0.2385, 0.9525, 0.8774], ["H", "2i", 0.0622, 0.5511, 0.8756], ["H", "2i", 0.1198, 0.1003, 0.4259], ["H", "2i", 0.1874, 0.1511, 0.7462], ["H", "2i", 0.2782, 0.5708, 0.3386], ["H", "2i", 0.2888, 0.7953, 0.4039], ["H", "2i", 0.327, 0.0317, 0.9293], ["H", "2i", 0.4304, 0.3383, 0.5337], ["O", "2i", 0.0333, 0.0102, 0.3917], ["O", "2i", 0.174, 0.5083, 0.2856], ["O", "2i", 0.2097, 0.2946, 0.4183], ["O", "2i", 0.444, 0.6889, 0.3999], ["Cl", "2i", 0.3165, 0.7004, 0.0412]], "relaxed_in": "r²SCAN+rVV10", "starting_structure": "a measured one from the Crystallography Open Database"}, "ground_state": {"method": "r²SCAN+rVV10", "program": "dft", "energy_above_hull_meV_per_atom": 173, "magnetic_order": "none"}, "notes_on_the_results": {"notes": ["By Löwdin's projections, Cl's p orbital along the axis of Vzz holds 1.27 electrons, and the two across it 1.94 each on average. These counts move charge from anions to cations, so they compare only between sites with like neighbours, and to about 0.03 electron. In our tests such counts followed large changes of a gradient, but not always those of about 10%.", "Where the asymmetry is near 1, Vzz's sign and axis say little.", "The remaining notes are on the crystal's structure and ground state.", "Its volume ends 5% smaller than in the measured structure from which it began. The calculation leaves out thermal and zero-point expansion."]}, "run_times": {"this_property": ["r²SCAN+rVV10 single point with electric field gradients (38 atoms, 120 k-points): 21 s on 16 vCPUs (AMD EPYC).", "r²SCAN+rVV10 single point (38 atoms, 120 k-points): 24 s on 16 vCPUs (AMD EPYC).", "Together these used 12 vCPU-minutes."]}}